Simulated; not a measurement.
{"formula": "LaTi2Al20", "space_group": "Fd-3m", "property": "relaxed structure and ground state", "method": {"name": "LDA", "program": "dft", "in_general": "The crystal is relaxed with density functional theory in a plane-wave PAW code, using LDA, the local density approximation, with spin. DFT starts from a learned potential's guess (PET-MAD or PET-OMat) where that lies near the starting structure, and from the starting structure too where the guess goes far. A few collinear magnetic orders are tried wherever a moment survives, and the relaxation keeps the starting symmetry unless such an order lowers it. All this is at 0 K, for perfectly ordered crystals, without zero-point energy, spin–orbit coupling, a Hubbard U or long-range dispersion forces.", "caveats": ["Its PAW files were made for PBE, and in tests two programs' LDA formation energies typically differed by 0.01 eV per atom, and by 0.02 in oxides."]}, "values": {"volume_Å3_per_atom": 16.64, "density_g_per_cm3": 3.36, "formation_energy_eV_per_atom": -0.259, "band_gap_eV": 0.0, "magnetic_order": "none"}, "structure": {"origin_choice": 2, "cell": {"a": 14.521}, "sites": [["La", "8a", 0.125, 0.125, 0.125], ["Ti", "16d", 0.5, 0.5, 0.5], ["Al", "16c", 0, 0, 0], ["Al", "48f", 0.4872, 0.125, 0.125], ["Al", "96g", 0.059, 0.059, 0.3259]], "relaxed_in": "LDA", "starting_structure": "a measured one from the Crystallography Open Database", "before_relaxation": {"space_group": "Fd-3m", "origin_choice": 2, "cell": {"a": 14.771}, "sites": [["La", "8a", 0.125, 0.125, 0.125], ["Ti", "16d", 0.5, 0.5, 0.5], ["Al", "16c", 0, 0, 0], ["Al", "48f", 0.4871, 0.125, 0.125], ["Al", "96g", 0.0591, 0.0591, 0.3256]]}}, "measured": ["Measured at 298 K: a = 14.771 Å (Kangas et al., Journal of Solid State Chemistry, 2012; COD 1562862). The relaxed volume is 5.0% smaller. In the measured cell, the relaxed fractional coordinates put every atom within 0.01 Å of its measured place."], "notes_on_the_results": {"notes": ["Relaxed LaTi₂Al₂₀: space group Fd-3m, 46 atoms in the primitive cell, 16.64 Å³ per atom, 3.36 g/cm³", "Neighbours: La has 16 Al (4 at 3.14 and 12 at 3.22 Å). Ti has 12 Al (6 at 2.57 and 6 at 2.80 Å) [icosahedron]. Al1 has 12 Al at 3.10 Å and 2 La at 3.14 Å. Al2 has 2 Ti at 2.57 Å and 10 Al (2 at 2.71, 4 at 2.83 and 4 at 2.85 Å). Al3 has 10 Al at 2.71 to 3.10 Å, 1 Ti at 2.80 Å and 1 La at 3.22 Å.", "Formation energy: −0.259 eV per atom, from double hcp La (space group P6_3/mmc), ω-Ti (space group P6/mmm; LDA puts this form 24 meV per atom lower than hcp Ti) and fcc Al (space group Fm-3m).", "Magnetism: no moments survive from a start with parallel spins.", "Band gap (LDA): none, so it is a metal. The density of states at the Fermi level, averaged over about 0.1 eV, is 0.34 per eV per atom."]}, "run_times": {"this_calculation": ["The learned potential PET-MAD, first guess at the structure, which DFT may not use (46 atoms): 7 s on 4 vCPUs (AMD EPYC).", "LDA single point, 2 runs (46 atoms): 13 s (4×4×4 k-mesh, light settings) and 35 s (16 k-points, spin-polarised) on 4 vCPUs (AMD EPYC).", "LDA single point, 2 runs (46 atoms): 12 s (4×4×4 k-mesh, spin-polarised, light settings) and 13 s (5×5×5 k-mesh) on 16 vCPUs (AMD EPYC).", "LDA relaxation (46 atoms, 4×4×4 k-mesh, 5 steps): 11 s on 16 vCPUs (AMD EPYC).", "LDA single point with band energies (46 atoms, 4×4×4 k-mesh, bands at 32 k-points): 11 s on 16 vCPUs (AMD EPYC).", "Together these used 16 vCPU-minutes."]}}